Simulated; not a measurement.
{"formula": "C15H11IO4", "space_group": "P-1", "property": "orbital make-up of the electronic states", "method": {"name": "r²SCAN+rVV10, with Löwdin's projections of the states", "program": "our DFT code", "known_error": "In our tests on 61 crystals, our DFT code and VASP agreed within 0.05 eV on a centre and 1 point on a share nine times in ten, but another choice of orbitals often changes a share by 10 to 60% of itself, and typically moves a centre by 0.1 eV, or by 0.3 for an early metal's d and 0.7 for a metal's p."}, "notes": ["Our DFT code projects the states on free atoms' orbitals, made orthogonal by Löwdin's method, and our own script averages over energy, so counts and shares are approximate.", "A shell's centre is the mean energy of the middle 80% of its filled states, over all its element's atoms, and its marks are the means around their 10% and 90% points. Its count includes its share of the bonds, so a formally empty shell has one too.", "What a shell has below the lowest energy that is counted, as in the 2s bands of N, O and F, is left out, so its count can be short.", "Energies are from the valence-band top, and states are counted down to −12 eV. A shell may have gaps between its marks, so its centre is a mean and needn't be a level. Weight in a distant band can pull a mark far out, and the centre too.", "The shares of the highest filled and the lowest empty state are means over any states that are degenerate with them. Those within 0.3 eV can differ, since a flatter band nearby can outweigh that state.", "The rest of the states lies in shells that aren't named, such as most elements' outer s, or in no orbital, as between the atoms.", "These states are calculated without spin–orbit coupling, which would split I 5p.", "The remaining notes are on the crystal's structure and ground state.", "In a crystal of molecules, the gap in r²SCAN+rVV10 was typically 35 to 45% narrower than by G₀W₀ in our tests."], "structure": {"cell": {"a": 7.22, "b": 8.001, "c": 11.819, "alpha": 76.65, "beta": 85.29, "gamma": 83.7}, "sites": [["C", "2i", 0.0357, 0.2742, 0.4703], ["C", "2i", 0.0579, 0.2443, 0.59], ["C", "2i", 0.0695, 0.8474, 0.333], ["C", "2i", 0.1165, 0.7896, 0.5682], ["C", "2i", 0.1871, 0.753, 0.9093], ["C", "2i", 0.1837, 0.7492, 0.0269], ["C", "2i", 0.2199, 0.6136, 0.7416], ["C", "2i", 0.219, 0.9115, 0.3719], ["C", "2i", 0.2245, 0.6013, 0.8679], ["C", "2i", 0.2166, 0.5928, 0.106], ["C", "2i", 0.2416, 0.8813, 0.492], ["C", "2i", 0.2576, 0.4413, 0.0671], ["C", "2i", 0.2628, 0.445, 0.9485], ["C", "2i", 0.3148, 0.4117, 0.423], ["C", "2i", 0.3446, 1.0124, 0.287], ["H", "2i", 0.0508, 0.8721, 0.2402], ["H", "2i", 0.1724, 0.2925, 0.6224], ["H", "2i", 0.162, 0.8737, 0.8465], ["H", "2i", 0.1557, 0.8687, 0.0561], ["H", "2i", 0.21, 0.5875, 0.1987], ["H", "2i", 0.2785, 0.5028, 0.479], ["H", "2i", 0.2856, 0.3205, 0.1294], ["H", "2i", 0.3094, 0.0276, 0.195], ["H", "2i", 0.3545, 0.9307, 0.5258], ["H", "2i", 0.4008, 0.2995, 0.4687], ["H", "2i", 0.3905, 0.4721, 0.3437], ["O", "2i", 0.1301, 0.766, 0.6875], ["O", "2i", 0.15, 0.3582, 0.387], ["O", "2i", 0.2851, 0.5058, 0.6892], ["O", "2i", 0.4777, 0.0786, 0.3092], ["I", "2i", 0.3253, 0.2042, 0.9039]], "relaxed_in": "r²SCAN+rVV10", "starting_structure": "a measured one from the Crystallography Open Database"}, "values": {"filled_shells": {"C 2p": {"electrons_per_atom": 2.7, "centre_eV": -5.09, "lower_mark_eV": -9.6, "upper_mark_eV": -1.2}, "H 1s": {"electrons_per_atom": 0.7, "centre_eV": -5.75, "lower_mark_eV": -9.9, "upper_mark_eV": -2.7}, "O 2p": {"electrons_per_atom": 4.4, "centre_eV": -4.22, "lower_mark_eV": -8.1, "upper_mark_eV": -0.8}, "I 5p": {"electrons_per_atom": 4.9, "centre_eV": -1.54, "lower_mark_eV": -4.4, "upper_mark_eV": -0.3}}, "shares_within_0.3_eV_of_the_valence_band_top_percent": {"C 2p": 51, "I 5p": 27, "O 2p": 19, "H 1s": 1, "the rest": 1}, "shares_within_0.3_eV_of_the_conduction_band_bottom_percent": {"C 2p": 73, "O 2p": 21, "I 5p": 1, "H 1s": 1, "the rest": 4}, "shares_of_the_highest_filled_state_percent": {"I 5p": 58, "C 2p": 40, "O 2p": 2, "the rest": 1}, "shares_of_the_lowest_empty_state_percent": {"C 2p": 75, "O 2p": 18, "I 5p": 1, "the rest": 5}}, "ground_state": {"method": "r²SCAN+rVV10", "program": "our DFT code", "energy_above_hull_meV_per_atom": 268, "magnetic_order": "none"}, "notes_on_the_results": {"notes": ["The remaining notes are on the crystal's structure and ground state.", "Its volume ends 6% smaller than in the measured structure from which it began. The calculation leaves out thermal and zero-point expansion."]}, "run_times": {"this_property": ["Our DFT code, r²SCAN+rVV10 single point with density of states (62 atoms, 48 k-points, 280-point k-mesh for the density of states): 1.9 min on 16 vCPUs (AMD EPYC)."]}}